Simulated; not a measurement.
{"property": "core-level binding energies and their shifts (XPS)", "surface": "bare Mo(110)", "species": "SiMe3(NEt2) ((diethylamino)trimethylsilane), adsorbed whole. Its N is bonded to 1 Mo of the surface.", "structure_from": "r²SCAN+rVV10 in our DFT code relaxed it, after a search with a learned potential. It's the lowest structure found in which the adsorbate stays whole, and its reactions, which may lead lower, weren't searched for. In that functional it lies at -1.18 eV from the clean slab and the free adsorbate.", "series": ["Core levels after adsorption of trimethylsilyl compounds, Me3SiX, on bare Mo(110), changing the group X", "Core levels after adsorption of SiMe3(NEt2) on the close-packed faces of bare metals, changing the metal", "Core levels after adsorption of SiMe3(NEt2) on the metals, nitrides and oxides that meet in selective deposition, changing the surface"], "slab": "The slab was cut from the bulk crystal, with 4 atomic layers. The lowest 2 are held at the bulk's places. Here its cell has 64 Mo, Si, 7 C, 19 H and N in all, on 1.12 nm², which makes 0.89 of the added species per nm².", "definition": "A binding energy is the energy that takes one electron out of that atom's core shell, with the other electrons relaxed and the nuclei held, as in the main line of an X-ray photoelectron spectrum (XPS). It counts from the Fermi level. For a shift from a gas, the clean face's work function is added. A shift is this line less the other, so that a positive one is a higher binding energy. Its initial-state part is the change in the depth of the shell's Kohn–Sham level without a hole, and its final-state part is the rest, which is negative where the hole is better screened. Satellites, multiplets and vibrations are left out.", "method": "Plane-wave PAW DFT in VASP 6.6.1, in r²SCAN, RPBE and PBEsol, all on that one structure, with a cutoff of 450 eV, real-space projectors, Gaussian smearing of 0.15 eV, a Γ-centred 3×3 mesh, and the Coulomb kernel cut off across the vacuum. The PAW files are Mo_sv, Si_GW, C, H and N_GW. Each energy is the difference of two self-consistent total energies, with and without the hole (ΔSCF). The hole is spherical and has no spin, and the rest of the core is frozen. The runs have no spin. The electron goes to the Fermi level. Our own classical correction, for a charge and its mirror image with the calculated dipole, takes out the repulsion of the hole's periodic images. Charges are Bader's, from critic2, and count the hole's own. They're only a rough guide to a shift, since a hole makes its atom's basin swell, and the border between two atoms of one element moves easily. So a species' gain of Bader electrons overstates what the hole draws from the slab, most of all where its atom is bonded to the surface. A bond here is a distance within about 0.4 Å of the sum of two covalent radii.", "scale": "The calculation gives only differences, so each functional is made to match one measured line of each element, which no shift depends on: Si 2p3/2 at 107.1 eV in SiH4 gas (our estimate from the 107.3 eV that Ozaki et al., 2016 give for Si 2p, which we take for the doublet's centre); N 1s at 405.52 eV in NH3 gas (as given by Jana and Herbert, 2023); C 1s at 290.84 eV in CH4 gas (as given by Wang and Chong, 2025); Mo 3d5/2 at 227.9 eV from the Fermi level in molybdenum (as given by the X-Ray Data Booklet).", "known_errors": "Our lab check was on faces of metals, clean and with atoms or small molecules. r²SCAN missed 19 measured shifts of the substrate's own top atoms by 0.07 eV on average, or 20% of their mean size (RPBE by 0.06 eV and PBEsol by 0.06 eV), and by 0.1 at most, and had the right sign in 15 of the 15 of 0.2 eV or more. It missed 34 binding energies by 0.20 eV on average, or 0.05% (RPBE by 0.26 eV and PBEsol by 0.27 eV), and by 0.7 at most. In a change of those from one species or surface to another it missed by 0.29 eV, or 23% of the changes' mean size. That met our own marks. It had no case like this one, with such a species on this sort of substrate, so these values' errors may be larger. On the molecules by which we chose the PAW files, r²SCAN's shifts differed on average from those of all-electron PySCF, whose whole core relaxes, by 0.18 eV for Si (7%; 6 molecules; 0.11 eV in the final-state part alone), 0.04 eV for N (1%; 8 molecules; 0.02 eV in the final-state part alone), 0.05 eV for C (1%; 10 molecules; 0.03 eV in the final-state part alone) and 0.17 eV for Mo (3%; 4 molecules; 0.04 eV in the final-state part alone). In tests on Al, Cu or Ru, a line moved by 0.02 eV on average and 0.07 at most with the holes twice as far apart, at the same coverage (6 holes, in PBEsol); by 0.01 eV on average and 0.02 at most with a finer k-mesh (6 holes, in PBEsol); by 0.04 eV on average and 0.14 at most with a cutoff of 600 eV and exact projectors (6 holes, in r²SCAN). At the top of a tall species the holes' distance moved one by 0.11 eV. No thicker slab of a metal was tested. No shift of a surface species from a free molecule was checked against measurements, and such a one also has the error of the face's vacuum level. The lines are for this coverage, and include the field of the species in the other cells. In three PBEsol tests outside metals, a quarter of the coverage moved a line by 0.14 to 0.37 eV, or 14 to 27% of the species' change to the vacuum level. A line also depends on its structure: bonds 0.02 Å shorter moved one molecule's Hf 4f by 0.22 eV.", "substrate": {"about": "Its own lines are of a hole in a supercell of 64 atoms of the bulk crystal, at the slab's calculated lattice. The scales' crystals have lattices of their own, so even a pure metal's line can differ a little from the one that sets its scale.", "binding_energy_eV": {"Mo 3d5/2": {"r²SCAN": 227.9, "RPBE": 227.9, "PBEsol": 227.9}}, "clean_face's_work_function_eV": {"r²SCAN": 4.63, "RPBE": 4.45, "PBEsol": 4.74}, "work_function_with_the_species_in_r²SCAN_eV": 3.22}, "lines": [{"line": "Si 2p3/2", "atom": "Si1", "which_is": "Si in SiMe3(NEt2), bonded to N and 3 C", "atoms_like_it_with_itself": 1, "bond_lengths_ang": {"N": [1.82], "C": [1.86, 1.87, 1.88]}, "height_over_the_clean_face's_outermost_heavy_atom_ang": 3.7, "doubt": "With a hole in every cell the work function is under 2 eV, so the species probably draws too many electrons. In one such test, putting the holes twice as far apart cut those by 30%, and the line by 0.11 eV.", "binding_energy_eV": {"r²SCAN": 101.37, "RPBE": 101.31, "PBEsol": 101.24}, "shifts": [{"from": "free SiMe3(NEt2)'s Si bonded to N and 3 C", "eV": {"r²SCAN": 0.25, "RPBE": 0.08, "PBEsol": 0.22}, "initial-state_part_in_r²SCAN_eV": 2.01, "final-state_part_in_r²SCAN_eV": -1.76}], "in_r²SCAN": {"bader_charge_without_and_with_the_hole_e": [2.83, 2.02], "species'_gain_of_bader_electrons_with_the_hole": 0.43, "correction_for_the_hole's_images_already_included_eV": -0.09}}, {"line": "N 1s", "atom": "N2", "which_is": "N in SiMe3(NEt2), bonded to 2 C and Si, and to Mo of the surface", "atoms_like_it_with_itself": 1, "bond_lengths_ang": {"C": [1.49, 1.49], "Si": [1.82], "surface Mo": [2.62]}, "height_over_the_clean_face's_outermost_heavy_atom_ang": 2.7, "binding_energy_eV": {"r²SCAN": 399.34, "RPBE": 399.32, "PBEsol": 399.4}, "shifts": [{"from": "free SiMe3(NEt2)'s N bonded to 2 C and Si", "eV": {"r²SCAN": 0.6, "RPBE": 0.43, "PBEsol": 0.6}, "initial-state_part_in_r²SCAN_eV": 2.93, "final-state_part_in_r²SCAN_eV": -2.33}], "in_r²SCAN": {"bader_charge_without_and_with_the_hole_e": [-1.44, -1.3], "species'_gain_of_bader_electrons_with_the_hole": 0.43, "correction_for_the_hole's_images_already_included_eV": -0.04}}, {"line": "C 1s", "atom": "C3", "which_is": "C in SiMe3(NEt2), bonded to 2 H, N and C", "atoms_like_it_with_itself": 2, "bond_lengths_ang": {"H": [1.1, 1.11], "N": [1.49], "C": [1.51]}, "height_over_the_clean_face's_outermost_heavy_atom_ang": 3.0, "binding_energy_eV": {"r²SCAN": 286.05, "RPBE": 285.97, "PBEsol": 285.94}, "shifts": [{"from": "free SiMe3(NEt2)'s C bonded to 2 H, N and C", "eV": {"r²SCAN": -0.44, "RPBE": -0.62, "PBEsol": -0.46}, "initial-state_part_in_r²SCAN_eV": 2.01, "final-state_part_in_r²SCAN_eV": -2.45}], "in_r²SCAN": {"bader_charge_without_and_with_the_hole_e": [0.33, -0.75], "species'_gain_of_bader_electrons_with_the_hole": 0.47, "correction_for_the_hole's_images_already_included_eV": -0.03}}, {"line": "C 1s", "atom": "C4", "which_is": "C in SiMe3(NEt2), bonded to 3 H and Si", "atoms_like_it_with_itself": 3, "bond_lengths_ang": {"H": [1.09, 1.09, 1.1], "Si": [1.87]}, "height_over_the_clean_face's_outermost_heavy_atom_ang": 3.3, "binding_energy_eV": {"r²SCAN": 284.29, "RPBE": 284.27, "PBEsol": 284.21}, "shifts": [{"from": "free SiMe3(NEt2)'s C bonded to 3 H and Si", "eV": {"r²SCAN": -0.65, "RPBE": -0.83, "PBEsol": -0.68}, "initial-state_part_in_r²SCAN_eV": 1.64, "final-state_part_in_r²SCAN_eV": -2.29}], "in_r²SCAN": {"bader_charge_without_and_with_the_hole_e": [-0.72, -1.47], "species'_gain_of_bader_electrons_with_the_hole": 0.41, "range_of_the_like_atoms'_initial-state_shifts_from_this_one_eV": [-0.09, 0.03], "correction_for_the_hole's_images_already_included_eV": -0.05}}, {"line": "C 1s", "atom": "C5", "which_is": "C in SiMe3(NEt2), bonded to 3 H and C", "atoms_like_it_with_itself": 2, "bond_lengths_ang": {"H": [1.09, 1.09, 1.09], "C": [1.52]}, "height_over_the_clean_face's_outermost_heavy_atom_ang": 4.1, "doubt": "With a hole in every cell the work function is under 2 eV, so the species probably draws too many electrons. In one such test, putting the holes twice as far apart cut those by 30%, and the line by 0.11 eV. The hole draws much of an electron from the slab, although it lies over 4 Å above the surface. That state may be weak in a spectrum, whose main line would then lie higher.", "binding_energy_eV": {"r²SCAN": 285.58, "RPBE": 285.55, "PBEsol": 285.47}, "shifts": [{"from": "free SiMe3(NEt2)'s C bonded to 3 H and C", "eV": {"r²SCAN": -0.01, "RPBE": -0.19, "PBEsol": -0.04}, "initial-state_part_in_r²SCAN_eV": 1.8, "final-state_part_in_r²SCAN_eV": -1.81}], "in_r²SCAN": {"bader_charge_without_and_with_the_hole_e": [0.01, -1.09], "species'_gain_of_bader_electrons_with_the_hole": 0.44, "range_of_the_like_atoms'_initial-state_shifts_from_this_one_eV": [0.0, 0.08], "correction_for_the_hole's_images_already_included_eV": -0.08}}, {"line": "Mo 3d5/2", "atom": "Mo6", "which_is": "surface Mo bonded to 10 Mo, and to N of the species", "atoms_like_it_with_itself": 1, "bond_lengths_ang": {"Mo": "2.71 to 3.20", "species N": [2.62]}, "height_over_the_clean_face's_outermost_heavy_atom_ang": 0.1, "binding_energy_eV": {"r²SCAN": 227.79, "RPBE": 227.77, "PBEsol": 227.79}, "shifts": [{"from": "the substrate's own line", "eV": {"r²SCAN": -0.11, "RPBE": -0.13, "PBEsol": -0.11}, "initial-state_part_in_r²SCAN_eV": 0.06, "final-state_part_in_r²SCAN_eV": -0.17}], "in_r²SCAN": {"bader_charge_without_and_with_the_hole_e": [0.12, -0.3], "correction_for_the_hole's_images_already_included_eV": 0.0}}], "agreement_of_the_functionals": {"shifts_whose_sign_they_agree_on": 4, "shifts_whose_sign_they_disagree_on": 0, "other_shifts_within_0.1_eV_of_zero_in_one_or_more": 2, "their_mean_span": "0.15 eV, or 44% of the shifts' mean size"}, "clean_face's_top_atoms'_binding_energies_in_r²SCAN_eV": ["Mo bonded to 10 Mo, 0.0 Å deep: 227.71", "Mo bonded to 14 Mo, 2.1 Å deep: 228.03"], "structure": {"about": "In Å, with z along the outward normal. The atoms with lines are numbered, and the rest of the species and the slab's nearest atoms follow.", "cell_ang": [[10.891, 0.0, 0.0], [-3.63, 10.268, 0.0], [0.0, 0.0, 23.0]], "atoms": ["Si1 0.00 0.00 0.00", "N2 -1.33 0.67 -1.04", "C3 -2.67 0.13 -0.69", "C4 0.44 -1.76 -0.47", "C5 -1.66 2.87 0.33", "Mo6 -0.90 0.36 -3.61", "C -0.55 -0.04 1.80", "H -1.42 -0.68 1.97", "H -0.77 0.95 2.21", "H 0.28 -0.46 2.38", "H 0.35 -2.43 0.39", "H -0.21 -2.19 -1.25", "H 1.47 -1.82 -0.83", "C 1.49 1.11 -0.12", "H 1.83 1.28 -1.15", "H 2.31 0.64 0.42", "H 1.32 2.10 0.33", "C -2.79 -1.37 -0.59", "C -1.39 2.16 -0.99", "H -2.28 -1.79 0.28", "H -3.84 -1.65 -0.54", "H -2.34 -1.87 -1.47", "H -3.40 0.53 -1.43", "H -3.00 0.56 0.27", "H -0.46 2.55 -1.41", "H -2.25 2.45 -1.66", "H -2.58 2.53 0.82", "H -0.83 2.77 1.03", "H -1.78 3.93 0.11", "Mo -1.82 2.96 -3.71", "Mo -2.73 -2.20 -3.73", "Mo -3.65 0.39 -3.75", "Mo 0.02 -2.18 -3.72", "Mo -1.80 -0.90 -5.85", "Mo 1.83 0.40 -3.73", "Mo 0.00 1.67 -5.85", "Mo 0.94 2.97 -3.76", "Mo 0.90 -0.88 -5.85", "Mo 6.34 2.97 -3.73", "Mo -2.70 1.66 -5.85", "Mo 2.74 -2.18 -3.74", "Mo 3.65 2.95 -3.72"]}, "run_times": ["the ground state of a slab in VASP, in PBEsol and then RPBE and then r²SCAN (92 atoms): 2,547 s on 16 vCPUs (AMD EPYC).", "a core hole of a slab in VASP, in PBEsol and then RPBE and then r²SCAN, 6 runs (92 atoms): 3,129 to 5,079 s each on 16 vCPUs (AMD EPYC, Intel Xeon)."]}